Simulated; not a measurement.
{"formula": "Ti3Ni4As4", "space_group": "I-42m", "property": "electric field gradients and quadrupole couplings", "method": {"name": "r²SCAN", "program": "our DFT code", "known_error": "In our tests on 74 crystals, 83 quadrupole couplings of various elements lay typically 10% from the measured ones, and within 25% four times in five, though small ones can be far off."}, "notes": ["The gradients are for atoms at rest. Vzz is the tensor's principal value of largest size. A coupling is the size of eQVzz/h, for the isotope's tabulated quadrupole moment Q (Stone, IAEA, INDC(NDS)-0833, 2021). A site's number counts its element's sites in the structure's order.", "The gradient at Ni is less sure than the known error says. In our repeats of gradients over 0.3 × 10²¹ V/m² that passed our other checks, our DFT code's and VASP's sizes differed by over a quarter at 17 of 48 sites of Ni and 12 of 44 of Ir, against 4% of all others."], "values": {"sites": {"Ti1": {"Vzz_1e21_V_per_m2": -0.71, "asymmetry": 0.0, "isotope": "49Ti", "quadrupole_coupling_size_MHz": 4.23, "highest_NQR_line_MHz": 0.906}, "Ti2": {"Vzz_1e21_V_per_m2": -0.41, "asymmetry": 0.0, "isotope": "49Ti", "quadrupole_coupling_size_MHz": 2.44, "highest_NQR_line_MHz": 0.522}, "Ni": {"Vzz_1e21_V_per_m2": -3.17, "asymmetry": 0.14, "isotope": "61Ni", "quadrupole_coupling_size_MHz": 12.4, "highest_NQR_line_MHz": 6.24}, "As1": {"Vzz_1e21_V_per_m2": 1.13, "asymmetry": 0.79, "Vzz_axis": "at right angles to c", "isotope": "75As", "quadrupole_coupling_size_MHz": 8.51, "highest_NQR_line_MHz": 4.68}, "As2": {"Vzz_1e21_V_per_m2": -4.33, "asymmetry": 0.49, "Vzz_axis": "at right angles to c", "isotope": "75As", "quadrupole_coupling_size_MHz": 32.6, "highest_NQR_line_MHz": 16.9}}}, "structure": {"cell": {"a": 5.578, "c": 11.033}, "sites": [["Ti", "2a", 0, 0, 0], ["Ti", "4d", 0, 0.5, 0.25], ["Ni", "8i", 0.2447, 0.2447, 0.1273], ["As", "4c", 0, 0.5, 0], ["As", "4e", 0, 0, 0.2568]], "relaxed_in": "r²SCAN", "starting_structure": "a calculated one from the Open Quantum Materials Database"}, "ground_state": {"method": "r²SCAN", "program": "our DFT code", "energy_above_hull_meV_per_atom": 0, "magnetic_order": "none"}, "notes_on_the_results": {"notes": ["By Löwdin's projections, As1's p orbital along the axis of Vzz holds 1.35 electrons, and the two across it 1.34 each on average; As2's p orbital along the axis of Vzz holds 1.37 electrons, and the two across it 1.31 each on average. These counts move charge from anions to cations, so they compare only between sites with like neighbours, and to about 0.03 electron. In our tests an imbalance of under 0.2 electron followed the gradient poorly.", "The remaining notes are on the crystal's structure and ground state.", "At its size, the gap in r²SCAN is typically 20 to 40% too narrow, by our tests, and can be under half the real one."]}, "run_times": {"this_property": ["Our DFT code, r²SCAN single point with electric field gradients (11 atoms, 245 k-points): 24 s on 4 vCPUs (AMD EPYC).", "Our DFT code, r²SCAN single point (11 atoms, 245 k-points): 35 s on 4 vCPUs (AMD EPYC).", "Together these used 3.9 vCPU-minutes."]}}